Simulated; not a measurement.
{"formula": "Na2Ti3Cl8", "space_group": "C2/m", "property": "lattice thermal conductivity", "of": {"temperature_K": 600}, "method": {"name": "the phonons' Boltzmann equation with three-phonon, four-phonon and isotope scattering but none by spins, and wave-like tunnelling between branches, on forces from r²SCAN+U", "program": "The DFT code, phono3py 4.13 and FourPhonon 1.3, with our own scripts for the force constants", "known_error": "In our tests near 300 K, some in PBEsol, crystals that were too anharmonic for this method or had imaginary modes came out at 0.3 to 4 times the measured value."}, "notes": ["The forces are those of the ferrimagnetic state that was calculated, at 0 K. Heat that the spins carry is left out, and so is their scattering of phonons. That scattering would lower the lattice's part, above all where the spins are disordered. In our test at 300 K, MnF₂, MnO and MnTe, and NiO and Fe₂O₃ with a U, came out at 0.7 to 1.4 times their measured conductivities, but Cr₂O₃ at 3.4 times.", "An element's sites are numbered in the order in which the structure lists them.", "Wavevectors q are in the reciprocal axes of the conventional cell.", "The remaining notes are on the crystal's structure and ground state.", "In our tests on five chlorides and bromides, the gap in r²SCAN with a U was up to 1.5 eV too narrow.", "r²SCAN+U can choose the wrong magnetic order, or give one to a crystal that really has none.", "With a U, an order of the d orbitals can distort a crystal far more than it really does."], "caution": "Some of these results are doubtful; see the notes after them.", "structure": {"cell": {"a": 12.965, "b": 7.516, "c": 7.844, "beta": 123.5}, "sites": [["Na", "4i", 0.3413, 0, 0.5264], ["Ti", "2a", 0, 0, 0], ["Ti", "4e", 0.25, 0.25, 0], ["Cl", "4i", 0.0959, 0, 0.786], ["Cl", "4i", 0.3994, 0, 0.2213], ["Cl", "8j", 0.1605, 0.2384, 0.2216]], "relaxed_in": "r²SCAN+U (U = 1.4 eV on Ti)", "starting_structure": "a measured one from the Crystallography Open Database"}, "values": {"conductivity_W_per_m_K": null}, "ground_state": {"method": "r²SCAN+U", "program": "dft", "energy_above_hull_meV_per_atom": 3, "magnetic_order": "ferrimagnetic", "kind_of_order_is_decided_in_this_method": false}, "notes_on_the_results": {"notes": ["The conductivity isn't settled, since in displacements as large as thermal motion's at 600 K the cubic forces are 35.7% of the harmonic ones, and we trust force constants of the lattice at rest only up to 30%. The fitted force constants give no imaginary phonon.", "Its phonons' widths are on average 8.2% of their frequencies, where we trust this perturbation theory only up to 8%. Without four-phonon scattering, whose calculated rates are unsure once they are so high, the mean width would be 4.8%. The solution itself came to 0.94 W/(m K), as a mean over directions. That and the figures below may be far off, and count as no values. In our tests, crystals that were too anharmonic mostly came out at 0.4 to 0.9 times their measured conductivities, but CuI at 4 times. The force constants were fitted to the forces in 108 randomly displaced supercells, with Born charges found by perturbation theory with PBEsol+U, on the crystal as relaxed in that, with a U of 4 eV on Ti.", "By direction, the solution came to 1.02 W/(m K) along a, 1.07 along b and 0.82 along c, and its principal values are 0.73, 1.02 and 1.07. The lowest lies 1° from the normal to a and b.", "The heat capacity is 1.66 MJ/(m³ K). In displacements as large as classical thermal motion's, the cubic forces are 36% of the harmonic ones. The strongest bonds set that figure, which says little of a loosely held atom. Over all the modes, most of which carry little heat, the phonons' widths are on average 8.2% of their frequencies, and would be 4.8% without four-phonon scattering. Four-phonon collisions make 18% of the scattering of those that carry the heat.", "Half of the heat is carried by phonons below 43 cm⁻¹, and nine tenths below 117, in a spectrum that reaches 306. Half is carried by free paths of over 6.6 nm, in modes that hold 1.3% of the heat capacity. Half is carried by phonons that are faster than 2.1 km/s, and half by those that live longer than 2.7 ps. These medians follow whichever modes still carry the heat, so more scattering can raise them.", "By frequency, in steps of 20 cm⁻¹ from zero, the shares of the heat are 16, 30, 26, 11, 5, 3, 2, 1, 1 and 1%, with 4% above 200. By branch, counted from the lowest at each wavevector, the first 6 carry 20, 34, 23, 3, 2 and 2%, and the other 33 together 15%.", "These are the 8 modes with the largest shares of the heat on this mesh of 630 wavevectors, each with its number of equivalent wavevectors, its frequency, speed and lifetime, and their joint share: branch 3 at q = (0, 1/9, 0), ×2, 20 cm⁻¹, 4.1 km/s, 20 ps, 3.1%; branch 2 at q = (1/5, 0, 0), ×2, 14 cm⁻¹, 2.5 km/s, 30 ps, 2.3%; branch 2 at q = (0, 1/9, 0), ×2, 11 cm⁻¹, 2.3 km/s, 40 ps, 2.0%; branch 2 at q = (1/5, 0, −1/7), ×2, 15 cm⁻¹, 2.4 km/s, 28 ps, 2.0%; branch 3 at q = (1/5, 1/9, 0), ×4, 30 cm⁻¹, 3.8 km/s, 6.4 ps, 1.8%; branch 1 at q = (1/5, 1/9, −1/7), ×4, 16 cm⁻¹, 2.1 km/s, 18 ps, 1.5%; branch 2 at q = (1/5, 1/9, −1/7), ×4, 17 cm⁻¹, 2.4 km/s, 13 ps, 1.4%; branch 1 at q = (1/5, 0, 0), ×2, 12 cm⁻¹, 2.0 km/s, 29 ps, 1.3%. The modes nearest Γ also stand for the longer waves that the mesh misses, so their shares, and those of the lowest frequencies, depend on the mesh. The four-phonon rates are sampled at random, so the lifetime and share of a mode that is scattered mostly that way can be far off.", "It would be 17% higher without four-phonon scattering, the same with one isotope of each element, and the same by relaxation times, which treat every collision as resisting the flow. Tunnelling between modes gives 30% of it, or 0.28 W/(m K), which is left out of the shares of the heat above. Our own correction for the longest sound waves, which phono3py's mesh samples poorly, gives 8% of the conductivity. In grains of 100 nm, whose walls scatter every phonon, it is 0.85 W/(m K), or 90% as much. That includes 0.29 W/(m K) of tunnelling, which was calculated again with the walls' scattering added to the modes' widths. Of the heat in those grains, tunnelling aside, half is carried below 46 cm⁻¹ and nine tenths below 124, and the lowest three branches carry 75%. With tunnelling, the conductivity within such a grain is 0.94 W/(m K) along a, 0.97 along b and 0.75 along c. Tunnelling isn't calculated again for the mean values without four-phonon scattering and with one isotope of each element, but is held at 0.28 W/(m K).", "By the fitted force constants, the lowest optical mode at Γ is 88 cm⁻¹, with 55% of its kinetic energy on Cl (36% on Cl3 and 19% on Cl2) and 45% on Ti (30% on Ti2 and 14% on Ti1); and the lowest mode of the waves that double the cell, at q = (0, 0, 1/2), is 31 cm⁻¹, moving the atoms mostly along a, with 63% of its kinetic energy on Cl (31% on Cl3 and 21% on Cl1) and 37% on Ti (23% on Ti2 and 14% on Ti1). Under 40 cm⁻¹ the fit can be off by tens of cm⁻¹, and can hide a weak instability. A mode can be low because its atoms are heavy, so these shares needn't show which atom is held most loosely.", "At 600 K its phonons are strongly damped. Heat then also shifts their frequencies, which is left out, and can change the value by a third or more.", "A separate calculation of its harmonic spectrum, by frozen waves, found no imaginary mode at its own wavevectors.", "The remaining notes are on the crystal's structure and ground state.", "The crystal's structure is within 0.1 Å of space group R-3m.", "The crystal's relaxation began in space group R-3m with 13 atoms in the primitive cell, and didn't keep that symmetry.", "The magnetic order is undecided, since the lowest states are too close to rank with confidence."]}, "run_times": {"this_property": ["Drawing of randomly displaced supercells: 2 s on 4 vCPUs (Intel Xeon).", "r²SCAN+U single point, 112 runs (spin-polarised): from 19 s (39 atoms, 4 k-points) to 87 s (52 atoms, 4 k-points) on 16 vCPUs, summing to 68 min.", "PBEsol+U single point, 4 runs (13 atoms, spin-polarised): from 6 s (16 k-points, light settings) to 15 s (3×3×3 k-mesh) on 4 vCPUs (AMD EPYC), summing to 40 s.", "PBEsol+U single point (13 atoms, 5×5×5 k-mesh, spin-polarised): 16 s on 16 vCPUs (AMD EPYC).", "PBEsol+U search for the lowest filling of the orbitals, 2 runs (13 atoms, 2×2×2 k-mesh, spin-polarised, light settings): 8 to 43 s each on 4 vCPUs (AMD EPYC).", "PBEsol+U relaxation (13 atoms, 3×3×3 k-mesh, spin-polarised, 4 steps): 19 s on 16 vCPUs (AMD EPYC).", "PBEsol+U single point with band energies, 2 runs (13 atoms, 5×5×5 k-mesh, spin-polarised): 10 s (bands at 10 k-points) and 17 s (bands at 86 k-points) on 16 vCPUs (AMD EPYC).", "PBEsol+U DFPT permittivity and Born charges with their ground state (13 atoms, 3×3×3 k-mesh, further k-points of its own for the field's response, spin-polarised): 64 s on 16 vCPUs (AMD EPYC).", "phono3py and FourPhonon, phonon Boltzmann transport with three-phonon scattering and randomly sampled four-phonon processes, after a fit of force constants to given forces (13 atoms, 630 three-phonon q-points): 7.2 min on 16 vCPUs (AMD EPYC).", "Together these used 21 vCPU-hours."]}}